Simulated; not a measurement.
{"film": "amorphous In–Ga–Zn oxide (In:Ga:Zn = 2:1:1)", "defect": "an oxygen vacancy", "method": "Plane-wave PAW DFT in VASP 6.6.1, with the potentials In_d, Ga_d_GW, Zn, O and H, at 450 eV, in a periodic amorphous cell of about 72 metal atoms, made self-consistent at the one k-point (¼, ¼, ¼). Each run begins with a rough one in PBEsol, which in a charged cell gives a BRMIX warning, as it starts from neutral atoms. Every run is a single point at a structure that r²SCAN relaxed in our DFT code, in a cell that a learned potential had quenched. A defect's structure is a minimum from a search about one site. It needn't be the lowest there, nor its charge the stable one. The cell has one defect for about 100 O, and a uniform background cancels any charge. Its O are matched to the perfect film's by the least movement, which also names any vacant site, and a distance from the defect is from the nearest of that site and its H. The O K edge is the absorption of X-rays by one O's 1s electron, in the dipole approximation, as the mean of three polarisations. The cell is made self-consistent, without spin, with a whole 1s electron or half of one taken from that O and from the cell, in the meta-GGA r²SCAN or LAK. With that density held, the empty levels are found at four special k-points. A line's energy is its level, plus the cost in total energy of the whole hole in the same functional, plus one constant for each method, which puts crystalline ZnO's highest peak at 537.6 eV, the median of seven published spectra, which span 1.1 eV. Lines are Gaussians, 1 eV wide at half height, and there are no vibrations or excitations of a second electron. Everything is for 528 to 548 eV. The edge is where the cross-section first reaches 0.25 Mb, the mean energy is weighted by it, and a peak is a maximum that stands out by 3% of the highest. An initial-state shift is the depth of r²SCAN's 1s level with no hole, less the mean in the perfect cell. For that, the levels of the half of the atoms that lie furthest from the defect are aligned with the perfect cell's. The O is the hydroxyl's, or at a vacancy the one within 4 Å whose level the vacancy changes most, up or down. It's compared with the O at the same site of the perfect film. A film's spectrum would be the mean over all its O. The initial-state shifts aren't corrected for the charged defect's periodic images or background. In, Ga and Zn count as bonded to O within 2.65, 2.35 and 2.5 Å, and to H within 2.45, 2.2 and 2.25, and H to O within 1.3.", "film's_making": "The film is modelled by 8 cubic, periodic and stoichiometric cells of 171 atoms, with no surface and no hydrogen of their own. A learned potential cooled each from a melt, at 10 K/ps from 1,900 to 700 K, at no pressure. r²SCAN relaxed the cells to zero pressure, though a cube keeps a shear stress of about 1 GPa, and aged them: it put a vacancy (neutral, and +2) or a proton at each O, or a hydride beside each metal atom, relaxed, undid that and relaxed again, and kept any form that was over 0.04 eV lower with no O–O or metal–metal bond. A wider search can still find lower ones. A sputtered or ALD film isn't made so, and its structure may differ.", "known_errors": "At three sites in r²SCAN with a whole hole, a 3×3×3 mesh in place of the four k-points changed the cross-section by 1% on average, and moved the edge and peaks by at most 0.1 eV, though a faint peak can come or go. No larger cell was tried, and no second code has repeated a spectrum.", "lab_check": "Six measured peaks of crystalline β-Ga₂O₃, In₂O₃ and Mg(OH)₂ were compared with our nearest ones. On the scale that we had fixed beforehand, from the highest peaks of ZnO and MgO, r²SCAN's with a whole hole were 1.0 eV off on average, or 30% of the peaks' spacing, which misses our bar of 15%. That matched different peaks of MgO, so after seeing the spectra we set the scale here on ZnO alone. On it the miss is 0.5 eV (15%) with a whole hole in either functional, which is no fresh test. Half a hole does as well on the oxides, but gives no separate first peak in the hydroxide. The heights weren't checked, and we found no measured spectrum of a film like these or of a defect.", "series": "O K edges: oxygen vacancies in amorphous In–Ga–Zn oxide (In:Ga:Zn = 2:1:1)", "cell": {"name": "cell 4, site 132", "atoms_with_no_defect": "In36 Ga18 Zn18 O99", "side_Å": 13.0, "film's_density_g/cm³": 6.1}, "charge": "+2", "metals_about_the_vacant_site_in_the_perfect_film": "In2Zn", "atoms_within_4_Å_of_the_defect_or_described_below,_by_their_numbers_in_this_cell,_xyz_in_Å": "the vacant site: 0.00 0.00 0.00; In 14: -0.61 2.02 0.67; Zn 59: 1.67 -0.63 1.53; O 103: 0.82 1.01 1.98; In 31: 1.80 0.29 -1.58; O 152: -0.12 0.42 -2.42; O 165: 1.28 2.27 -0.49; O 132: 1.05 -2.33 0.98; O 138: -1.80 -2.02 0.75; O 113: 2.87 0.15 0.20; In 34: 0.44 -2.97 -0.88; O 86: -2.22 1.01 1.97; Zn 67: -0.53 -2.27 2.13; O 111: 1.79 -1.82 -2.03; Zn 64: 2.59 1.88 1.13; Ga 49: -0.84 -1.10 -3.17; O 83: -1.20 -2.55 -2.07; In 20: -3.36 -0.65 0.88; O 75: -2.00 3.06 -0.35", "about_this_form": ["The perfect film here is a lower form of the cell, to which the search for this defect led."], "O": "atom 152", "is": "the most changed O within 4 Å", "neighbours_(and_how_many_O_each_metal_has)": "Ga at 1.84 Å (4 O), Zn at 2.01 Å (4 O), In at 2.10 Å (5 O)", "from_the_defect_Å": 2.46, "in_the_perfect_film": "Ga at 1.81 Å (4 O), Zn at 1.93 Å (4 O), In at 2.12 Å (6 O)", "moved_from_there_Å": 0.3, "initial-state_shift_in_r²SCAN_eV": 0.17, "of_which_the_change_from_the_perfect_film_eV": 0.46, "absorption_in_the_perfect_film": {"cross-section_in_Mb_at_every_0.5_eV_from_528_eV": {"r²SCAN, whole hole": "0.00 0.00 0.00 0.00 0.00 0.02 0.07 0.15 0.27 0.37 0.50 0.76 1.01 1.02 0.99 0.98 0.89 0.86 0.77 0.65 0.64 0.66 0.62 0.58 0.55 0.53 0.45 0.37 0.37 0.39 0.40 0.40 0.36 0.32 0.31 0.31 0.31 0.32 0.34 0.32 0.31", "r²SCAN, half a hole": "0.00 0.00 0.00 0.00 0.02 0.06 0.11 0.18 0.24 0.30 0.41 0.57 0.80 1.07 1.13 1.07 1.05 1.05 0.92 0.84 0.85 0.84 0.78 0.76 0.75 0.69 0.56 0.51 0.51 0.50 0.51 0.47 0.41 0.38 0.37 0.36 0.36 0.38 0.37 0.35 0.34", "LAK, whole hole": "0.00 0.00 0.00 0.00 0.01 0.02 0.08 0.17 0.27 0.37 0.49 0.77 1.02 0.99 0.97 0.98 0.88 0.83 0.73 0.61 0.60 0.63 0.60 0.55 0.52 0.50 0.44 0.37 0.36 0.38 0.38 0.39 0.36 0.33 0.31 0.31 0.31 0.33 0.34 0.31 0.29"}, "peaks_in_eV_(and_Mb)": {"r²SCAN, whole hole": "534.2 (1.04), 543.3 (0.40)", "r²SCAN, half a hole": "534.9 (1.13)", "LAK, whole hole": "534.1 (1.03), 538.6 (0.63), 543.3 (0.39)"}, "edge_eV": {"r²SCAN, whole hole": 531.93, "r²SCAN, half a hole": 532.1, "LAK, whole hole": 531.89}, "mean_energy_eV": {"r²SCAN, whole hole": 538.43, "r²SCAN, half a hole": 538.73, "LAK, whole hole": 538.4}}, "absorption_with_the_defect": {"cross-section_in_Mb_at_every_0.5_eV_from_528_eV": {"r²SCAN, whole hole": "0.00 0.00 0.00 0.00 0.01 0.03 0.10 0.20 0.36 0.52 0.62 0.79 1.02 1.06 1.07 1.03 0.83 0.74 0.74 0.68 0.62 0.58 0.50 0.45 0.50 0.49 0.41 0.35 0.35 0.37 0.39 0.40 0.39 0.33 0.31 0.33 0.33 0.33 0.33 0.31 0.30", "r²SCAN, half a hole": "0.00 0.00 0.00 0.00 0.02 0.07 0.15 0.26 0.39 0.47 0.52 0.62 0.79 1.07 1.26 1.18 1.03 1.03 0.99 0.90 0.85 0.75 0.64 0.65 0.68 0.60 0.48 0.45 0.45 0.47 0.51 0.50 0.42 0.38 0.38 0.38 0.37 0.38 0.36 0.34 0.34", "LAK, whole hole": "0.00 0.00 0.00 0.00 0.01 0.04 0.11 0.22 0.39 0.55 0.62 0.78 1.00 1.01 1.04 1.03 0.84 0.74 0.72 0.64 0.58 0.55 0.48 0.43 0.46 0.47 0.40 0.34 0.33 0.36 0.38 0.40 0.39 0.33 0.31 0.32 0.32 0.32 0.32 0.31 0.29"}, "peaks_in_eV_(and_Mb)": {"r²SCAN, whole hole": "535.1 (1.08), 540.2 (0.51), 543.6 (0.41)", "r²SCAN, half a hole": "535.1 (1.27), 539.9 (0.68), 543.2 (0.52)", "LAK, whole hole": "535.2 (1.06), 540.3 (0.48), 543.6 (0.40)"}, "edge_eV": {"r²SCAN, whole hole": 531.67, "r²SCAN, half a hole": 531.46, "LAK, whole hole": 531.6}, "mean_energy_eV": {"r²SCAN, whole hole": 538.23, "r²SCAN, half a hole": 538.46, "LAK, whole hole": 538.18}}, "change_from_the_perfect_film_eV": {"edge": {"r²SCAN, whole hole": -0.27, "r²SCAN, half a hole": -0.64, "LAK, whole hole": -0.29}, "mean energy": {"r²SCAN, whole hole": -0.2, "r²SCAN, half a hole": -0.27, "LAK, whole hole": -0.22}}, "run_times": ["r²SCAN ground state, with core levels and field gradients, in VASP, 2 runs (170 to 171 atoms): 461 to 600 s each on 16 vCPUs (AMD EPYC).", "r²SCAN single point with a core hole, and its absorption at that density, in VASP, 2 runs (170 to 171 atoms): 1,954 to 2,420 s each on 16 vCPUs (Intel Xeon).", "r²SCAN single point with half a core hole, and its absorption at that density, in VASP, 2 runs (170 to 171 atoms): 1,704 to 1,759 s each on 16 vCPUs (AMD EPYC, Intel Xeon).", "LAK single point with a core hole, and its absorption at that density, in VASP, 2 runs (170 to 171 atoms): 2,066 to 2,071 s each on 16 vCPUs (Intel Xeon).", "LAK ground state, with core levels and field gradients, in VASP, 2 runs (170 to 171 atoms): 728 to 907 s each on 16 vCPUs (AMD EPYC)."]}